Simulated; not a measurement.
{"material": "amorphous SiO₂/largely crystalline HfO₂ with an oxide layer of Al, at 10.9×10¹⁴ cations/cm²", "family": "thinner and thicker dipole layers between amorphous silica and largely crystalline hafnia", "design": {"dopant": "Al", "codopant": null, "share": 50, "cations": 12}, "added_cations_1e14_per_cm2": {"Al": 10.88}, "method": "Learned potentials made this structure. NEP89 quenched the two films, and PET-MAD relaxed them, and then, with every mass set to 25 u, melted the middle of the stack at 5000 K, held it at 3200 K for 4.5 ps, cooled it to 1400 K in 9 ps and then to 100 K, and relaxed it. r²SCAN at 500 eV (PAW, Γ point, dipole correction) then relaxed it for up to 12 steps, towards 0.12 eV/Å. Atoms tagged 0 stayed where the potentials put them, and those tagged 2 moved as one body. The undoped stacks' and crystalline oxides' values were calculated beforehand in the DFT code, with the same PAW files. A threshold shift is the vacuum step of a blank, which is the same stack with a layer of HfO₂, less this stack's. The blank's layer has as many cations as this one. What HSE06 adds to the blank is taken from a blank with eight. No cell was tested for whether bonds still join the silica to the hafnia.", "check_against_measurements": "At this dose the method failed its check. With La, Al and Y, mean shifts from the blank were 0.37 V off, where predicting no shift gives 0.29, though the three came out in the measured order. From the stack with no layer, which wasn't the check's zero, they were 0.20 V off. The measured values were interpolated or scaled from other doses, and the other elements and quantities are unchecked at this one. Measured with Al alone, in other stacks: +40 mV for each 10¹⁴/cm² (Suarez-Segovia et al., IEEE Electron Device Letters), and +0.12 V for 0.56 nm of its oxide (Zheng et al., IEEE Transactions on Electron Devices, 2022).", "limits": "There is no silicon channel, gate metal or fixed charge, and the layer was put at the interface by hand. The potentials have no explicit long-range electrostatics. PET-MAD's energies favour large dipoles more than r²SCAN's do, so it probably exaggerates differences between layers. The slab's free faces can set its gap. The melt's height is fixed by an assumed volume for each oxide, which the added thickness mostly repeats.", "note": "This is one small glass. Its step scatters from glass to glass by 0.6 to 1.2 V, depending on the layer, so only the mean of many is a prediction. A state's shares are as the DFT code divides it among the atoms, and another division would give other shares.", "zero_of_the_shifts": "The blank only adds HfO₂ to HfO₂, which should shift nothing, yet its vacuum step lies 0.41 ± 0.05 V from that of the stack with no layer, for an unknown cause. So the zero of these shifts is unsure by about that much, and those from the blank were mostly more negative than the measured ones.", "threshold_shift_of_all_cells_V": {"mean": 0.295, "standard_error": 0.088, "cells": 125, "mean_from_the_stack_with_no_layer": 0.718}, "r2SCAN": {"vacuum_step_hafnia_less_silica_eV": -2.247, "slab_gap_eV": 3.729, "highest_filled_state_shares": {"O": 0.96, "Si": 0.03, "Hf": 0.0, "Al": 0.01}, "lowest_empty_state_shares": {"O": 0.39, "Si": 0.0, "Hf": 0.61, "Al": 0.0}, "threshold_shift_V": 0.498, "largest_force_left_eV_per_angstrom": 0.087, "dopants": {"Al": {"effective_coordination_number": 4.17, "oxygen_bond_angstrom": 1.796, "share_of_its_oxygens_on_Si": 0.44, "share_of_its_oxygens_on_Hf": 0.5}}, "Si_O_Si_bridges": 38, "oxygens_on_one_Si": 20, "O_O_bonds": 0}, "structure_from_the_learned_potentials": {"cell_angstrom": [10.5, 10.5, 29.0], "elements": "O Si O O O Si Si Si Si O O Si O O O O Si O O O O O O Si O Si O O O O O Si O O O O Si O O Si O O Si O Si Si O O O Si Si Si Si O Si Si O Si O O O Si Si O O O O O O O O O O Hf O O O Hf Hf Hf O O O Hf O O O O Hf Hf Hf Hf O Hf Hf O O O O O Hf Hf O O O Hf Hf Hf O O O O O O O Hf O O O O O O O Hf O O Hf Hf Hf O O Hf O O O O Hf O O O O O O Hf O Al Al Al Al O O O Al O Al Al O Al O Al O Al O O O Al O Al O O O O O O", "tags": "100111011111110000011000110101110111101010111000010100011101000001110001222211122121211111112122112221212221222211121112211212122111221122112212111111111111111111111111111111", "positions_angstrom": [[2.057, 9.385, 11.957], [4.524, 10.298, 5.681], [1.972, 4.996, 6.227], [3.239, 10.388, 9.725], [2.005, 5.47, 10.5], [2.088, 7.256, 18.256], [3.104, 3.962, 6.798], [0.606, 5.743, 11.276], [6.413, 7.918, 9.932], [1.083, 8.989, 9.586], [10.06, 4.306, 11.224], [3.416, 4.757, 16.867], [1.311, 3.22, 9.538], [7.47, 5.11, 10.556], [4.598, 0.019, 7.319], [3.506, 0.895, 5.018], [0.924, 6.164, 6.692], [7.426, 4.479, 6.074], [9.435, 8.549, 8.391], [0.909, 6.034, 12.798], [7.63, 8.715, 10.632], [1.912, 10.171, 6.623], [0.801, 6.593, 8.262], [9.848, 1.529, 6.026], [7.576, 7.629, 15.827], [8.43, 4.554, 11.698], [3.828, 8.836, 5.457], [7.669, 0.578, 12.076], [4.62, 3.964, 6.13], [4.196, 3.837, 13.377], [3.553, 3.373, 10.845], [0.138, 7.763, 9.186], [3.237, 8.404, 7.976], [2.572, 3.482, 16.482], [8.548, 5.56, 12.899], [4.504, 9.742, 18.102], [1.809, 10.095, 10.519], [7.57, 10.186, 7.275], [7.689, 3.164, 11.987], [2.565, 8.672, 6.501], [9.703, 9.571, 11.972], [9.697, 3.078, 6.432], [8.103, 1.912, 12.902], [5.592, 7.346, 11.207], [5.387, 7.861, 12.73], [2.15, 1.126, 5.901], [9.974, 0.565, 7.339], [9.91, 5.659, 6.309], [6.497, 2.114, 6.662], [2.597, 4.153, 9.716], [7.138, 0.727, 6.091], [8.458, 10.029, 11.085], [8.919, 4.444, 6.78], [8.658, 4.427, 8.399], [4.135, 9.626, 8.604], [7.255, 5.15, 8.98], [5.49, 9.013, 9.206], [3.302, 2.941, 12.41], [6.092, 4.233, 8.277], [2.345, 7.536, 14.847], [2.488, 2.455, 6.797], [8.942, 10.105, 8.157], [6.124, 3.7, 6.733], [1.508, 7.546, 6.018], [8.492, 1.073, 5.246], [6.86, 6.753, 8.852], [8.781, 0.256, 9.652], [10.23, 6.887, 10.509], [3.309, 4.565, 8.263], [6.03, 0.002, 5.145], [0.724, 1.404, 5.168], [3.635, 9.934, 15.533], [3.73, 2.632, 22.164], [5.48, 3.749, 22.445], [0.233, 5.159, 21.963], [5.473, 5.12, 23.914], [8.905, 6.284, 19.407], [7.251, 10.033, 19.882], [7.231, 5.158, 19.557], [7.232, 1.166, 23.555], [7.23, 10.409, 21.973], [8.825, 0.934, 19.78], [1.979, 10.37, 23.927], [5.247, 2.589, 18.71], [7.227, 7.883, 22.156], [5.375, 9.09, 20.356], [1.929, 9.667, 20.146], [6.364, 10.275, 15.698], [0.677, 6.51, 14.73], [3.777, 10.496, 19.839], [0.167, 5.146, 19.776], [10.243, 0.258, 16.251], [3.718, 5.16, 21.964], [9.068, 2.465, 18.567], [8.983, 3.748, 22.448], [8.976, 5.122, 23.915], [9.807, 9.28, 17.725], [4.651, 9.254, 12.978], [8.985, 10.37, 23.925], [5.48, 10.371, 23.928], [5.477, 9.001, 22.455], [3.933, 5.431, 19.974], [3.727, 10.408, 21.971], [4.257, 4.437, 18.222], [0.232, 2.633, 22.166], [3.723, 6.411, 23.549], [1.98, 3.75, 22.452], [0.015, 10.118, 19.529], [0.232, 10.41, 21.967], [0.226, 7.884, 22.159], [5.484, 2.313, 23.975], [1.972, 7.563, 23.978], [9.063, 3.85, 20.257], [5.694, 6.5, 19.696], [3.478, 1.757, 19.116], [3.731, 1.163, 23.555], [10.096, 6.632, 16.498], [7.228, 3.361, 18.46], [5.444, 3.972, 20.337], [1.983, 2.312, 23.982], [5.478, 7.56, 23.977], [9.614, 7.638, 14.057], [4.879, 7.57, 16.83], [7.225, 6.413, 23.544], [0.826, 6.962, 19.182], [7.223, 5.159, 21.959], [8.749, 7.415, 17.658], [8.978, 9.001, 22.451], [0.232, 1.162, 23.555], [3.434, 1.389, 12.889], [3.443, 7.271, 19.188], [2.954, 10.101, 13.527], [7.234, 2.634, 22.161], [8.973, 7.563, 23.976], [7.151, 5.924, 17.632], [2.046, 4.503, 20.207], [1.976, 9.001, 22.452], [3.725, 7.884, 22.165], [0.281, 1.115, 18.128], [7.038, 8.665, 18.412], [1.977, 5.121, 23.925], [8.981, 2.313, 23.982], [9.013, 9.019, 20.357], [0.226, 6.415, 23.549], [0.464, 4.439, 14.982], [0.849, 3.524, 16.497], [7.35, 9.121, 14.901], [7.976, 6.698, 14.07], [3.307, 8.268, 16.098], [9.749, 2.122, 12.97], [4.636, 6.681, 13.474], [8.856, 10.041, 14.824], [7.036, 1.442, 15.866], [0.467, 2.054, 15.534], [4.866, 0.06, 16.59], [0.434, 2.958, 13.966], [2.344, 5.943, 17.24], [6.137, 6.374, 16.259], [0.89, 10.03, 14.562], [5.289, 8.058, 18.675], [0.969, 0.932, 10.791], [5.029, 5.141, 14.104], [4.579, 5.183, 15.843], [5.915, 1.048, 19.73], [0.003, 3.907, 18.021], [0.633, 2.602, 11.027], [2.084, 8.548, 17.348], [10.045, 9.316, 13.625], [6.68, 5.582, 14.718], [1.607, 3.102, 12.586], [7.374, 2.061, 14.316], [8.515, 1.446, 16.83], [5.499, 1.751, 16.818], [6.919, 8.117, 13.456]]}, "structure_after_r2SCAN": {"cell_angstrom": [10.5, 10.5, 29.0], "elements": "O Si O O O Si Si Si Si O O Si O O O O Si O O O O O O Si O Si O O O O O Si O O O O Si O O Si O O Si O Si Si O O O Si Si Si Si O Si Si O Si O O O Si Si O O O O O O O O O O Hf O O O Hf Hf Hf O O O Hf O O O O Hf Hf Hf Hf O Hf Hf O O O O O Hf Hf O O O Hf Hf Hf O O O O O O O Hf O O O O O O O Hf O O Hf Hf Hf O O Hf O O O O Hf O O O O O O Hf O Al Al Al Al O O O Al O Al Al O Al O Al O Al O O O Al O Al O O O O O O", "tags": "100111011111110000011000110101110111101010111000010100011101000001110001222211122121211111112122112221212221222211121112211212122111221122112212111111111111111111111111111111", "positions_angstrom": [[2.132, 9.265, 11.919], [4.524, 10.298, 5.681], [1.972, 4.996, 6.227], [3.251, 10.378, 9.728], [2.024, 5.366, 10.423], [2.331, 6.935, 18.167], [3.104, 3.962, 6.798], [0.622, 5.617, 11.174], [6.42, 7.876, 9.878], [1.106, 8.917, 9.578], [10.108, 4.169, 11.071], [3.633, 4.425, 16.76], [1.392, 3.076, 9.487], [7.48, 5.039, 10.56], [4.598, 0.019, 7.319], [3.506, 0.895, 5.018], [0.924, 6.164, 6.692], [7.426, 4.479, 6.074], [9.435, 8.549, 8.391], [0.982, 5.832, 12.696], [7.645, 8.639, 10.592], [1.912, 10.171, 6.623], [0.801, 6.593, 8.262], [9.848, 1.529, 6.026], [7.767, 7.374, 15.711], [8.501, 4.388, 11.6], [3.828, 8.836, 5.457], [7.744, 0.411, 12.109], [4.62, 3.964, 6.13], [4.298, 3.678, 13.267], [3.644, 3.273, 10.754], [0.119, 7.731, 9.185], [3.237, 8.404, 7.976], [2.8, 3.148, 16.354], [8.722, 5.311, 12.853], [4.747, 9.443, 17.981], [1.835, 10.011, 10.503], [7.57, 10.186, 7.275], [7.772, 2.98, 11.857], [2.565, 8.672, 6.501], [9.776, 9.398, 11.878], [9.697, 3.078, 6.432], [8.213, 1.781, 12.835], [5.624, 7.219, 11.125], [5.508, 7.69, 12.665], [2.15, 1.126, 5.901], [9.974, 0.565, 7.339], [9.91, 5.659, 6.309], [6.497, 2.114, 6.662], [2.641, 4.053, 9.674], [7.138, 0.727, 6.091], [8.51, 9.915, 11.056], [8.919, 4.444, 6.78], [8.658, 4.427, 8.399], [4.135, 9.626, 8.604], [7.261, 5.128, 8.979], [5.487, 8.99, 9.202], [3.396, 2.795, 12.299], [6.092, 4.233, 8.277], [2.499, 7.234, 14.786], [2.488, 2.455, 6.797], [8.942, 10.105, 8.157], [6.124, 3.7, 6.733], [1.508, 7.546, 6.018], [8.492, 1.073, 5.246], [6.9, 6.722, 8.815], [8.786, 0.228, 9.663], [10.233, 6.802, 10.488], [3.309, 4.565, 8.263], [6.03, 0.002, 5.145], [0.724, 1.404, 5.168], [3.798, 9.675, 15.45], [4.003, 2.287, 22.027], [5.753, 3.403, 22.308], [0.506, 4.814, 21.826], [5.746, 4.774, 23.777], [9.148, 5.937, 19.255], [7.514, 9.705, 19.748], [7.476, 4.835, 19.402], [7.506, 0.82, 23.418], [7.504, 10.064, 21.836], [9.095, 0.596, 19.656], [2.252, 10.024, 23.79], [5.497, 2.26, 18.605], [7.501, 7.538, 22.019], [5.638, 8.758, 20.226], [2.191, 9.344, 20.019], [6.551, 10.024, 15.554], [0.826, 6.257, 14.62], [4.032, 10.179, 19.718], [0.426, 4.814, 19.634], [10.44, -0.023, 16.126], [3.992, 4.814, 21.827], [9.32, 2.137, 18.454], [9.257, 3.402, 22.311], [9.25, 4.777, 23.778], [10.02, 8.966, 17.574], [4.789, 9.095, 12.916], [9.259, 10.025, 23.788], [5.754, 10.025, 23.791], [5.751, 8.655, 22.318], [4.181, 5.1, 19.836], [4.0, 10.063, 21.834], [4.504, 4.093, 18.092], [0.506, 2.287, 22.029], [3.997, 6.065, 23.412], [2.254, 3.405, 22.315], [0.274, 9.771, 19.366], [0.505, 10.065, 21.83], [0.5, 7.539, 22.022], [5.757, 1.967, 23.838], [2.246, 7.218, 23.842], [9.335, 3.51, 20.135], [5.937, 6.175, 19.562], [3.726, 1.448, 19.029], [4.005, 0.818, 23.418], [10.274, 6.313, 16.389], [7.482, 3.04, 18.337], [5.699, 3.648, 20.208], [2.256, 1.967, 23.845], [5.751, 7.215, 23.84], [9.766, 7.432, 13.968], [5.076, 7.288, 16.707], [7.498, 6.068, 23.407], [1.07, 6.655, 19.103], [7.496, 4.813, 21.822], [8.952, 7.112, 17.539], [9.252, 8.655, 22.314], [0.505, 0.816, 23.418], [3.538, 1.241, 12.782], [3.695, 6.959, 19.09], [3.103, 9.956, 13.448], [7.508, 2.288, 22.024], [9.247, 7.217, 23.839], [7.354, 5.614, 17.489], [2.303, 4.163, 20.077], [2.249, 8.655, 22.315], [3.999, 7.538, 22.028], [0.529, 0.788, 17.993], [7.258, 8.351, 18.282], [2.25, 4.775, 23.788], [9.255, 1.968, 23.845], [9.274, 8.677, 20.213], [0.499, 6.069, 23.412], [0.698, 4.194, 14.898], [1.079, 3.24, 16.372], [7.556, 8.874, 14.787], [8.132, 6.477, 13.966], [3.501, 7.987, 15.979], [9.858, 2.007, 12.842], [4.772, 6.517, 13.435], [9.04, 9.822, 14.703], [7.237, 1.179, 15.767], [0.607, 1.803, 15.403], [5.066, -0.222, 16.471], [0.568, 2.751, 13.862], [2.561, 5.591, 17.194], [6.327, 6.102, 16.137], [1.073, 9.779, 14.457], [5.511, 7.746, 18.556], [0.968, 0.816, 10.789], [5.172, 4.949, 13.989], [4.765, 4.907, 15.732], [6.177, 0.72, 19.611], [0.248, 3.58, 17.902], [0.671, 2.49, 10.96], [2.315, 8.234, 17.27], [10.223, 9.089, 13.494], [6.827, 5.36, 14.576], [1.708, 2.954, 12.484], [7.555, 1.951, 14.282], [8.7, 1.12, 16.751], [5.698, 1.466, 16.712], [7.063, 7.896, 13.352]]}, "run_times": ["melt and quench of 2 cells with the learned potential PET-MAD, 64 runs (174 atoms): 3,056 to 6,190 s each on 4 vCPUs (AMD EPYC).", "r²SCAN relaxation, 128 runs (174 atoms): 103 to 1,002 s each on 16 vCPUs (AMD EPYC, Intel Xeon).", "HSE06 single point, 4 runs (174 atoms): 357 to 930 s each on 16 vCPUs (AMD EPYC, Intel Xeon)."]}